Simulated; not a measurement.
{"guest": "B", "face": "Ir(211)", "about": "B in place of Ir, from the face inwards. That bears on whether it gathers at the face of a growing film of Ir, or is buried in it. The face was cut from the crystal with a = 3.86 Å. It has (111) terraces three atoms wide, between (100) steps.", "method": "Plane-wave PAW DFT in VASP 6.6.1, with its usual datasets at 450 eV. rev-vdW-DF2 made the structures, from the proposals of the learned potential PET-MAD. RPBE, BEEF-vdW and r²SCAN+rVV10 are single points on those, with all lengths scaled to each one's own lattice. The face is an ideal one, in a small cell with no other defect, and energies are electronic unless they say otherwise. The slab is Ir56, 10.1 Å thick with its lowest 16 atoms held, in a cell of 0.73 nm² by 23.7 Å. Its k-mesh is 3×3 for structures and 4×4 shifted for energies, which are extrapolated from a Gaussian smearing of 0.2 eV, and have a dipole correction. The slab's runs have no spin, and each state was tested for a magnet from one start in rev-vdW-DF2. Against rev-vdW-DF2's, lengths are +0.7% in RPBE, +0.6% in BEEF-vdW, -0.4% in r²SCAN+rVV10. The guest is counted from BH3 less 3/2 H2, in the gas, and the atom that it replaces from solid Ir.", "search": "One Ir atom was replaced in each of 4 of its planes. At each site, PET-MAD relaxed 32 starts up to 1.5 Å off the site, and DFT the lowest one or two that stayed within 2.4 Å of it and left the other atoms on theirs. Any structure in which whole planes of the film had slid was set aside, even if lower, since these values are for the unfaulted film. The guest may be lower between the atoms, on top of the face, or where a neighbour has filled the site, none of which is sought here, and nor is any barrier.", "known_errors": ["Our check against measurements, mostly quoted ones, had only lone atoms in pure metals, with no halogen and only two on a lattice site. It added the interstitials' zero-point energies. For the deepest H's energy against the enthalpy of solution in the bulk, in 14 cases (H), rev-vdW-DF2 was off by a mean 0.11 eV (24% of their mean size), and by 21% in the changes between them, which met our mark. The first figure is 42% in RPBE, 52% in BEEF-vdW and 23% in r²SCAN+rVV10. For the face's state against the deepest, beside the enthalpy of segregation, in 15 cases (C, S, Si and H), rev-vdW-DF2 was off by a mean 0.29 eV (23% of their mean size), and by 56% in the changes between them, which missed our mark. The first figure is 25% in RPBE, 25% in BEEF-vdW and 30% in r²SCAN+rVV10. Those on a lattice site were off by 0.70 eV (50%) and 0.75 eV (79%), against measurements that we had marked beforehand as weak.", "In random samples, the differences between a case's states and tops moved by a mean 0.01 eV (1% of their mean size) and at most 0.10 eV, in 174 cases, with two more k-points each way in rev-vdW-DF2. Lone atoms' formation energies then moved by a mean 0.01 eV (1% of their mean size) and at most 0.14 eV, in 171 cases. The Bader charges' grid wasn't tested.", "Our DFT code, a second code with its own datasets, differed on the energies between states and tops by a mean 0.02 eV (1% of their mean size) and at most 0.14 eV, in 122 cases, and in r²SCAN+rVV10 by a mean 0.02 eV (1% of their mean size) and at most 0.15 eV, in 122 cases. It didn't repeat the formation energies.", "On lattice sites, a larger slab moved those differences in rev-vdW-DF2 by a mean 0.11 eV (13% of their mean size) and at most 0.53 eV, in 18 cases, and the formation energies by a mean 0.09 eV (5% of their mean size) and at most 0.59 eV, in 20 cases.", "Between the atoms, a larger slab moved those differences in rev-vdW-DF2 by a mean 0.08 eV (4% of their mean size) and at most 0.37 eV, in 9 cases, and the formation energies by a mean 0.05 eV (4% of their mean size) and at most 0.20 eV, in 9 cases.", "With three times the starts, on the same potential, 1 of 119 states and 1 of 15 tops were new or over 0.05 eV lower."], "sites": [{"site_under_the_outermost_atoms_Å": 0.0, "the_guest_lies": "beside or over the vacancy, rather than in it", "formation_energy_eV": {"rev-vdW-DF2": -1.44, "RPBE": -1.22, "BEEF-vdW": -1.25, "r²SCAN+rVV10": -1.53, "range": "0.31 eV, 23% of their mean size", "signs": "agree"}, "energy_over_that_at_4.6_Å_eV": {"rev-vdW-DF2": -2.09, "RPBE": -1.89, "BEEF-vdW": -1.97, "r²SCAN+rVV10": -2.16, "range": "0.27 eV, 13% of their mean size", "signs": "agree"}, "in_rev-vdW-DF2": {"move_off_the_site_Å": 1.81, "height_over_the_clean_face's_outermost_atoms_Å": -0.29, "nearest_neighbours_Å": {"Ir": [2.02, 2.02, 2.16, 2.25]}, "bader_charge_e": 0.37, "largest_move_of_a_film_atom_Å": 0.11, "it_and_its_neighbours_Å": "B 0.00 0.00 -0.29; Ir -1.95 -0.39 0.06; Ir 1.68 0.34 -1.36; Ir -0.06 -1.86 -1.38; Ir -0.92 0.69 -2.22"}}, {"site_under_the_outermost_atoms_Å": 0.7, "the_guest_lies": "beside or over the vacancy, rather than in it", "formation_energy_eV": {"rev-vdW-DF2": -0.39, "RPBE": -0.22, "BEEF-vdW": -0.29, "r²SCAN+rVV10": -0.38, "range": "0.17 eV, 53% of their mean size", "signs": "agree"}, "energy_over_that_at_4.6_Å_eV": {"rev-vdW-DF2": -1.03, "RPBE": -0.89, "BEEF-vdW": -1.01, "r²SCAN+rVV10": -1.02, "range": "0.14 eV, 14% of their mean size", "signs": "agree"}, "in_rev-vdW-DF2": {"move_off_the_site_Å": 1.09, "height_over_the_clean_face's_outermost_atoms_Å": -1.52, "nearest_neighbours_Å": {"Ir": [2.08, 2.08, 2.14, 2.14]}, "bader_charge_e": 0.34, "largest_move_of_a_film_atom_Å": 0.11, "it_and_its_neighbours_Å": "B 0.00 0.00 -1.52; Ir -0.27 2.05 -1.32; Ir -2.06 -0.14 -1.32; Ir 1.44 0.58 -2.99; Ir -0.28 -1.53 -2.99"}}, {"site_under_the_outermost_atoms_Å": 2.2, "the_guest_lies": "beside or over the vacancy, rather than in it", "formation_energy_eV": {"rev-vdW-DF2": -0.07, "RPBE": 0.05, "BEEF-vdW": 0.08, "r²SCAN+rVV10": -0.09, "range": "0.17 eV, of values near zero", "signs": "differ"}, "energy_over_that_at_4.6_Å_eV": {"rev-vdW-DF2": -0.71, "RPBE": -0.63, "BEEF-vdW": -0.64, "r²SCAN+rVV10": -0.72, "range": "0.09 eV, 13% of their mean size", "signs": "agree"}, "in_rev-vdW-DF2": {"move_off_the_site_Å": 1.01, "height_over_the_clean_face's_outermost_atoms_Å": -1.76, "nearest_neighbours_Å": {"Ir": [2.01, 2.16, 2.16, 2.26, 2.26]}, "bader_charge_e": 0.54, "largest_move_of_a_film_atom_Å": 0.29, "it_and_its_neighbours_Å": "B 0.00 0.00 -1.76; Ir -1.23 1.00 -0.52; Ir 1.42 0.50 -0.21; Ir -0.21 -1.50 -0.21; Ir -0.19 1.87 -3.01; Ir -1.87 -0.20 -3.02"}}, {"site_under_the_outermost_atoms_Å": 4.6, "the_guest_lies": "beside or over the vacancy, rather than in it", "formation_energy_eV": {"rev-vdW-DF2": 0.64, "RPBE": 0.67, "BEEF-vdW": 0.72, "r²SCAN+rVV10": 0.63, "range": "0.09 eV, 14% of their mean size", "signs": "agree"}, "in_rev-vdW-DF2": {"move_off_the_site_Å": 1.21, "height_over_the_clean_face's_outermost_atoms_Å": -5.59, "nearest_neighbours_Å": {"Ir": [2.07, 2.07, 2.09, 2.09]}, "bader_charge_e": 0.42, "largest_move_of_a_film_atom_Å": 0.06, "it_and_its_neighbours_Å": "B 0.00 0.00 -5.59; Ir -0.30 -1.56 -6.92; Ir 1.46 0.61 -6.92; Ir -0.30 2.05 -5.32; Ir -2.07 -0.11 -5.32"}}], "doubts": ["Some of these results are doubtful; see the notes after them."], "notes_on_the_results": {"doubts": ["The state at 2.2 Å isn't the lowest that was found. A structure with the guest over 2.4 Å from the site lies 1.04 eV lower, in rev-vdW-DF2 on the structures' mesh, and such structures weren't sought for themselves."]}, "run_times": ["rev-vdW-DF2 single points on a crystal at several volumes in VASP (1 atoms): 359 s on 16 vCPUs (AMD EPYC).", "RPBE single points on a crystal at several volumes in VASP (1 atoms): 35 s on 16 vCPUs (AMD EPYC).", "BEEF-vdW single points on a crystal at several volumes in VASP (1 atoms): 226 s on 16 vCPUs (Intel Xeon).", "r²SCAN+rVV10 single points on a crystal at several volumes in VASP (1 atoms): 80 s on 16 vCPUs (AMD EPYC).", "a search with the learned potential PET-MAD, 5 runs (56 atoms): 47 to 94 s each on 16 vCPUs (AMD EPYC).", "rev-vdW-DF2 relaxation of a slab in VASP, with the learned potential PET-MAD choosing the steps, 11 runs (56 atoms): 629 to 1,194 s each on 16 vCPUs (AMD EPYC, Intel Xeon).", "rev-vdW-DF2 single point on a slab in VASP, with Bader's charges by critic2, 8 runs (56 atoms): 560 to 1,284 s each on 16 vCPUs (AMD EPYC, Intel Xeon).", "RPBE, BEEF-vdW and r²SCAN+rVV10 single points on a slab in VASP, 5 runs (56 atoms): 2,282 to 4,091 s each on 16 vCPUs (AMD EPYC, Intel Xeon).", "rev-vdW-DF2 test for spin in VASP, 5 runs (56 atoms): 1,609 to 3,145 s each on 16 vCPUs (AMD EPYC, Intel Xeon).", "rev-vdW-DF2 relaxation of a molecule, and its single points in four functionals, in VASP, 2 runs (2 to 4 atoms): 132 to 462 s each on 16 vCPUs (AMD EPYC)."]}